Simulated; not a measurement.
{"formula": "LaScS2", "space_group": "R3m", "property": "plasma frequency and Fermi velocity", "method": {"name": "r²SCAN", "program": "The DFT code and BoltzTraP2 26.3.1", "known_error": "In our tests on 28 metals, its plasma frequencies missed the measured ones by 13% in the median and were mostly too high, most of all in the magnets Fe and FeSn, at 1.7 and 2.6 times the measured."}, "notes": ["BoltzTraP2 interpolated the bands from 290 irreducible k-points. The sums over the Fermi surface are at 300 K, without spin–orbit coupling. The plasma frequency is Drude's, unscreened. All electrons are taken to have one mean free path λ, which isn't calculated. Correlations that make electrons heavier are left out."], "values": {"plasma_frequency_eV": 2.42, "rms_fermi_velocity_1e5_m_per_s": 4.21, "resistivity_times_mean_free_path_1e-16_ohm_m2": 36.9, "lowest_plasma_frequency_eV": 1.82, "highest_plasma_frequency_eV": 2.67, "resistivity_times_mean_free_path_along_best_axis_1e-16_ohm_m2": 31.4, "resistivity_times_mean_free_path_along_worst_axis_1e-16_ohm_m2": 56.5}, "structure": {"cell": {"a": 3.829, "c": 20.493}, "sites": [["La", "3a", 0, 0, 0], ["Sc", "3a", 0, 0, 0.1763], ["S", "3a", 0, 0, 0.5747], ["S", "3a", 0, 0, 0.767]], "relaxed_in": "r²SCAN", "starting_structure": "a calculated one from the Alexandria database"}, "ground_state": {"method": "r²SCAN", "program": "dft", "energy_above_hull_meV_per_atom": 88, "magnetic_order": "none"}, "notes_on_the_results": {"notes": ["The plasma frequency is 2.67 eV in the ab plane and 1.82 along c, with a root mean square of 2.42. On their own k-mesh, these sums have 0.27 states per eV and atom at the Fermi level.", "The resistivity times λ is 31.4 × 10⁻¹⁶ Ω m² in the ab plane and 56.5 along c, with a harmonic mean of 36.9."]}, "run_times": {"this_property": ["r²SCAN single point with band energies, 3 runs (4 atoms, 500 k-points): from 13 s (bands at 98 k-points) to 18 s (bands at 320 k-points) on 4 vCPUs (Intel Xeon), summing to 46 s.", "BoltzTraP2, band interpolation and Boltzmann transport, 2 runs (4 atoms, 3 bands): 3 s (98 irreducible k-points) and 3 s (290 irreducible k-points) on 4 vCPUs (Intel Xeon).", "Together these used 3.5 vCPU-minutes."]}}